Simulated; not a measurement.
{"formula": "NaBS2", "space_group": "R-3c", "property": "point defect", "of": {"defect": "interstitial Na"}, "method": {"name": "r²SCAN supercell at one k-point, searched from several starting structures in PBEsol, corrected for its size, and set against HSE06's band edges", "program": "VASP 6.6.1, with our DFT code for the band edges and the permittivity, and pydefect 0.10.1 for the correction"}, "notes": ["Charges from +1 to −3 were calculated, in a supercell of 48 atoms whose images lie 10.0 Å apart. There, at one mean-value k-point, away from Γ, VASP relaxed eleven defect structures with PBEsol, and then, with r²SCAN, the best at each charge that the defect held. A relaxation stops, often at its first step in the second functional, once it is predicted to gain under 4 meV more in the first or 8 meV in the second, and that gain is counted. One that runs out of steps may have up to 50 meV left. The size correction (after Kumagai and Oba) uses a static permittivity of 7.4 to 9.5 by axis.", "Only its likeliest places were calculated, so a lower one may have been missed. Only the nearest neighbours are listed, so longer bonds may be left out.", "The remaining notes are on the crystal's structure and ground state.", "The gap in r²SCAN is typically 20 to 30% too narrow, by our tests."], "caution": "Some of these results are doubtful; see the notes after them.", "structure": {"cell": {"a": 15.09, "c": 7.475}, "sites": [["Na", "18e", 0.4624, 0, 0.25], ["B", "18e", 0.1182, 0, 0.25], ["S", "18e", 0.2354, 0, 0.25], ["S", "18e", 0.8764, 0, 0.25]], "relaxed_in": "r²SCAN", "starting_structure": "a measured one from the Crystallography Open Database"}, "values": {"stable_charges": null, "transition_levels": null, "formation_energy_with_fermi_level_at_valence_band_top_eV": null, "formation_energy_with_fermi_level_in_mid_gap_eV": null}, "ground_state": {"method": "r²SCAN", "program": "our DFT code", "energy_above_hull_meV_per_atom": 3, "magnetic_order": "none"}, "notes_on_the_results": {"notes": ["The band edges are HSE06's, by our DFT code, 3.5 eV apart. Aligned by the mean electrostatic potential, HSE06's valence-band top lies 0.42 eV below r²SCAN's, and its conduction-band bottom 0.21 eV above r²SCAN's, whose gap is 2.87 eV with the supercell's settings. Unless it is said below, a deep level stays put while those edges move, so its depth changes by that edge's shift.", "The defect's levels aren't settled, since at a charge of −3 the whole cell rearranged. Started from the same rearrangement, the perfect supercell gains nothing that matters in PBEsol, so the rearrangement is the defect's own, and reaches too far for this cell.", "The study goes on without counting those runs of the defect, so none of the numbers below is settled. That leaves no calculated state at a charge of −3, though one there may be stable. It may lie far lower, so any formation energy below may be far too high, and any charge beyond those that were calculated is a guess. As the Fermi level rises through the gap, the defect's charge goes from +1 to 0. (+1/0) lies 2.50 eV above the valence-band top and 1.00 eV below the conduction-band bottom: its electron traps itself on a single B (one with 3 S neighbours), though it is at the point of spreading. That comes from the closed shell's own orbital, counted from the band edge, which avoids the self-interaction that spreads such a carrier. This level moves with that edge, so HSE06's shift is no part of its depth. In our tests an electron that spreads this far over its neighbours came out up to 1 eV deeper than in HSE06, where that charge often wasn't stable.", "At a charge of +1, it has 6 B at 2.78 Å and 6 S at 2.81 Å. At a charge of 0 the defect has the trapped electron. 39% of its orbital is on one B, with 13% on one S and 11% on another B nearby. The first B's 3 bonds to S, of 1.76 to 1.84 Å, lengthen by between 0.00 and 0.06 Å.", "Formation energy, not settled: 1.46 eV with the Fermi level in mid-gap (−0.29 eV at the valence-band top and 2.21 eV at the conduction-band bottom), under the conditions of growth that favour the defect most, with a chemical potential, counted from the element at 0 K, of −1.74 eV for Na, in equilibrium with solid Na₃BS₃ from the Materials Project, solid Na₃B₅S₉ from the Materials Project and solid Na₄B₉S₉ (structure by analogy). Under the conditions that favour it least, it costs 0.36 eV more. Where the energy is below zero, the defect would form until it had moved the Fermi level. These energies put the crystal 3 meV per atom above its competing phases of other formulas, which is within the functional's error, so it is taken as level with them, which narrows the chemical potentials' range or fixes them.", "At a charge of 0 the defect can capture a hole from the valence-band top, which frees 2.50 eV. Its luminescence isn't settled, since its levels aren't, so these numbers are only for information. The atoms then move, by 3.0 amu^½ Å in mass-weighted distance, and give 0.44 eV to phonons, so the emission peaks at 2.05 eV. Of that relaxation, 0.22 eV is the correction for the cell's size, mostly for the ions' polarisation beyond it. The motion and its forces are only those within the cell. By the forces that set off that motion, the phonons' mean energy is 61 meV, and so the Huang–Rhys factor is 7.3. That makes the band 0.39 eV wide at half its height in the cold, and 0.43 eV at 300 K. The two states' parabolas cross 2.4 eV up, which is the classical barrier to capture without light. Any error in HSE06's gap passes into these energies.", "At a charge of −3 at least one starting structure didn't settle, or rearranged the whole cell, and is left out.", "These further numbers aren't settled. A state at a charge of −3 isn't counted, since the whole cell rearranged. If it is counted, then by r²SCAN's own states, at +1, 0, −1 and −3, without the trapped one, (0/−3) lies 0.39 eV below the conduction-band bottom."], "on_the_method": {"known_error": "This sort of defect wasn't checked systematically, but donors' levels deeper than 0.1 eV were 0.4 eV from measured ones on average, and anion vacancies' 0.6 eV; formation energies were 0.5 eV off for Schottky and Frenkel pairs, nearly all in halides, and a like calculation of neutral oxygen vacancies was 0.8 eV off."}}, "run_times": {"this_property": ["Our DFT code, r²SCAN single point (24 atoms, 3×3×3 k-mesh): 10 s on 4 vCPUs (Intel Xeon).", "Our DFT code, HSE06 single point with band energies (24 atoms, 3×3×3 k-mesh, bands at 2 k-points): 94 s on 16 vCPUs (Intel Xeon).", "Our DFT code, r²SCAN single point with band energies (24 atoms, 54 k-points, bands at 4 k-points): 15 s on 4 vCPUs (Intel Xeon).", "Our DFT code, r²SCAN DFPT Γ-point phonons, permittivity and Born charges with their ground state (24 atoms, 32 k-points, further k-points of its own for the field's response): 1.8 min on 16 vCPUs (Intel Xeon).", "pydefect, finite-size charge corrections, 16 runs: 2 to 4 s each on 4 vCPUs, summing to 44 s.", "Its runs, timed or not, include those on the perfect crystal, and any on an element, but not those behind its hull of competing phases."]}}